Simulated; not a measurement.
{"formula": "Na10Be4Si4O17", "space_group": "P-43m", "property": "second-order optical susceptibility", "method": {"name": "r²SCAN perturbation theory to third order, for the electrons at low frequency with the ions held", "program": "The DFT code, with our own scripts for the figures over directions", "known_error": "In our tests on 17 crystals with gaps over 1.5 eV in r²SCAN, a main entry was typically 15% from the one measured with infrared light and at worst 3 times it, in NaNO₂, and small entries were far rougher."}, "notes": ["The response has local fields but no excitons, and keeps r²SCAN's own gap, which is about 5.0 eV on its k-mesh, though a mesh can miss the band edges.", "d is half of χ⁽²⁾, in Voigt's notation with x, y and z along a, b and c. Symmetry, and Kleinman's at low frequency, gives the entries that aren't listed, and all change sign in the inverted crystal.", "A powder's d is Kurtz and Perry's root mean square over orientations, which ignores phase matching. The largest d is a size, without its sign.", "Miller's ratio is the powder's d over the cube of the mean linear susceptibility.", "A direction in square brackets is a lattice vector's.", "The remaining notes are on the crystal's structure and ground state.", "The gap in r²SCAN is typically 20 to 30% too narrow, by our tests."], "structure": {"cell": {"a": 7.254}, "sites": [["Na", "3c", 0, 0.5, 0.5], ["Na", "3d", 0.5, 0, 0], ["Na", "4e", 0.3403, 0.3403, 0.3403], ["Be", "4e", 0.1331, 0.1331, 0.1331], ["Si", "4e", 0.7794, 0.7794, 0.7794], ["O", "1a", 0, 0, 0], ["O", "4e", 0.6526, 0.6526, 0.6526], ["O", "12i", 0.2612, 0.2612, 0.0001]], "relaxed_in": "r²SCAN", "starting_structure": "a calculated one from the Materials Project"}, "values": {"powder_d_pm_per_V": 0.22, "largest_d_with_pump_and_harmonic_polarised_alike_pm_per_V": 0.31, "light_polarised_for_that_d": "along [111]", "d_pm_per_V": {"d14": -0.27}, "refractive_index": 1.565, "miller_ratio_pm_per_V": 0.074}, "ground_state": {"method": "r²SCAN", "program": "dft", "energy_above_hull_meV_per_atom": 3, "magnetic_order": "none"}, "run_times": {"this_property": ["r²SCAN DFPT Raman tensors and χ⁽²⁾ with their ground state (35 atoms, 3×3×3 k-mesh, further k-points of its own for the field's response): 2.8 min on 16 vCPUs (Intel Xeon)."]}}